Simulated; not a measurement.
{"formula": "LiSc(IO3)4", "space_group": "P-1", "property": "electric field gradients and quadrupole couplings", "method": {"name": "r²SCAN+rVV10", "program": "dft", "known_error": "In our tests on 74 crystals, 83 quadrupole couplings of various elements lay typically 10% from the measured ones, and within 25% four times in five, though small ones can be far off."}, "notes": ["The gradients are for atoms at rest. Vzz is the tensor's principal value of largest size. A coupling is the size of eQVzz/h, for the isotope's tabulated quadrupole moment Q (Stone, IAEA, INDC(NDS)-0833, 2021). A site's number counts its element's sites in the structure's order.", "Spin–orbit coupling is left out, which can move the gradients at and beside I. In our tests it moved some heavy elements' by next to nothing, and Bi's in Bi₂Se₃ by over half.", "The remaining notes are on the crystal's structure and ground state.", "The gap in r²SCAN+rVV10 is typically 20 to 30% too narrow, by our tests."], "caution": "Some of these results are doubtful; see the notes after them.", "values": {"sites": {"Li": {"Vzz_1e21_V_per_m2": 0.09, "asymmetry": 0.21, "isotope": "7Li", "quadrupole_coupling_size_MHz": 0.087, "highest_NQR_line_MHz": 0.044}, "Sc": {"Vzz_1e21_V_per_m2": -2.01, "asymmetry": 0.98, "isotope": "45Sc", "quadrupole_coupling_size_MHz": 10.7, "highest_NQR_line_MHz": 2.05}, "I1": {"Vzz_1e21_V_per_m2": -55.8, "asymmetry": 0.2, "Vzz_axis": "at 56° to its shortest bond (to O)", "isotope": "127I", "quadrupole_coupling_size_MHz": 928, "highest_NQR_line_MHz": 276}, "I2": {"Vzz_1e21_V_per_m2": -56.2, "asymmetry": 0.29, "Vzz_axis": "at 53° to its shortest bond (to O)", "isotope": "127I", "quadrupole_coupling_size_MHz": 935, "highest_NQR_line_MHz": 276}, "O1": {"Vzz_1e21_V_per_m2": 13.9, "asymmetry": 0.15, "isotope": "17O", "quadrupole_coupling_size_MHz": 8.63, "highest_NQR_line_MHz": 2.58}, "O2": {"Vzz_1e21_V_per_m2": 14.7, "asymmetry": 0.23, "isotope": "17O", "quadrupole_coupling_size_MHz": 9.11, "highest_NQR_line_MHz": 2.7}, "O3": {"Vzz_1e21_V_per_m2": 14.3, "asymmetry": 0.19, "isotope": "17O", "quadrupole_coupling_size_MHz": 8.85, "highest_NQR_line_MHz": 2.64}, "O4": {"Vzz_1e21_V_per_m2": 13.6, "asymmetry": 0.35, "isotope": "17O", "quadrupole_coupling_size_MHz": 8.44, "highest_NQR_line_MHz": 2.47}, "O5": {"Vzz_1e21_V_per_m2": 12.7, "asymmetry": 0.14, "isotope": "17O", "quadrupole_coupling_size_MHz": 7.89, "highest_NQR_line_MHz": 2.36}, "O6": {"Vzz_1e21_V_per_m2": 14.2, "asymmetry": 0.17, "isotope": "17O", "quadrupole_coupling_size_MHz": 8.79, "highest_NQR_line_MHz": 2.62}}}, "structure": {"cell": {"a": 4.843, "b": 6.398, "c": 8.513, "alpha": 86.02, "beta": 89.92, "gamma": 88.47}, "sites": [["Li", "1a", 0, 0, 0], ["Sc", "1c", 0, 0.5, 0], ["I", "2i", 0.0124, 0.797, 0.6578], ["I", "2i", 0.4911, 0.7229, 0.2607], ["O", "2i", 0.1393, 0.7592, 0.863], ["O", "2i", 0.2036, 0.035, 0.6059], ["O", "2i", 0.2478, 0.2751, 0.8937], ["O", "2i", 0.2471, 0.6126, 0.572], ["O", "2i", 0.2805, 0.5174, 0.1841], ["O", "2i", 0.2857, 0.9453, 0.1839]], "relaxed_in": "r²SCAN+rVV10", "starting_structure": "a guess, made by putting other elements into another crystal's structure, and relaxing or resizing it with learned potentials"}, "ground_state": {"method": "r²SCAN+rVV10", "program": "dft", "energy_above_hull_meV_per_atom": 3, "magnetic_order": "none"}, "notes_on_the_results": {"notes": ["By Löwdin's projections, I1's p orbital along the axis of Vzz holds 1.14 electrons, and the two across it 0.84 each on average; I2's p orbital along the axis of Vzz holds 1.13 electrons, and the two across it 0.83 each on average. These counts move charge from anions to cations, so they compare only between sites with like neighbours, and to about 0.03 electron. In our tests such counts followed large changes of a gradient, but not always those of about 10%.", "Where the asymmetry is near 1, Vzz's sign and axis say little."]}, "run_times": {"this_property": ["r²SCAN+rVV10 single point with electric field gradients (18 atoms, 144 k-points): 15 s on 16 vCPUs (AMD EPYC).", "r²SCAN+rVV10 single point (18 atoms, 144 k-points): 16 s on 16 vCPUs (AMD EPYC).", "Together these used 8.3 vCPU-minutes."]}}